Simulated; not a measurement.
{"formula": "CsVO2(SeO3)", "space_group": "P2_1", "property": "Raman spectrum", "method": {"name": "harmonic modes at Γ, from force constants, Born charges and Raman tensors by perturbation theory in r²SCAN, with Placzek's formula for a powder's areas at 532 nm and 300 K, off resonance", "program": "The DFT code, with our own scripts for the modes, their symmetries and their areas", "known_error": "In our tests on 40 insulators, half of 110 measured Raman lines were met within 1.4%, and nine in ten within 7%; the line of largest area was the one that is measured strongest in 8 of 10 crystals (whose spectra we took from memory), and no efficiency was set against a measured one."}, "notes": ["Strongest means of largest area. Widths aren't calculated, and a narrow line may stand taller.", "Only a few kinds of bond are examined in naming a mode's motion, so it may also stretch others.", "Stability away from Γ wasn't calculated.", "The remaining notes are on the crystal's structure and ground state.", "In a chromate or an alkali metal's vanadate, the gap in r²SCAN can be too wide, as four were by 15 to 23% in our tests."], "caution": "Some of these results are doubtful; see the notes after them.", "values": {"lines_allowed_by_symmetry": 93, "strongest_line_cm-1": 824, "strongest_line_percent_of_area": 11, "strongest_line_efficiency_1e-9_per_cm_per_sr": 130, "total_efficiency_1e-9_per_cm_per_sr": 1200, "lines": [{"frequency_cm-1": 38, "symmetry": "A", "area_percent_of_strongest": null, "kinetic_energy_and_motion": "Cs 79%"}, {"frequency_cm-1": 42, "symmetry": "A", "area_percent_of_strongest": null, "kinetic_energy_and_motion": "Cs 78%"}, {"frequency_cm-1": 44, "symmetry": "B", "area_percent_of_strongest": null, "kinetic_energy_and_motion": "Cs 88%"}, {"frequency_cm-1": 47, "symmetry": "A", "area_percent_of_strongest": null, "kinetic_energy_and_motion": "Cs 70%, O 16%"}, {"frequency_cm-1": 49, "symmetry": "B", "area_percent_of_strongest": null, "kinetic_energy_and_motion": "Cs 57%, O 25%"}, {"frequency_cm-1": 53, "symmetry": "A", "area_percent_of_strongest": 25, "kinetic_energy_and_motion": "Cs 75%"}, {"frequency_cm-1": 55, "symmetry": "A", "area_percent_of_strongest": 2, "kinetic_energy_and_motion": "Cs 67%, O 17%"}, {"frequency_cm-1": 55, "symmetry": "B", "area_percent_of_strongest": 1, "kinetic_energy_and_motion": "Cs 83%"}, {"frequency_cm-1": 60, "symmetry": "B", "area_percent_of_strongest": "<1", "kinetic_energy_and_motion": "Cs 69%, O 17%"}, {"frequency_cm-1": 62, "symmetry": "B", "area_percent_of_strongest": 8, "kinetic_energy_and_motion": "Cs 77%"}, {"frequency_cm-1": 66, "symmetry": "B", "area_percent_of_strongest": 4, "kinetic_energy_and_motion": "Cs 61%, O 17%, Se 16%"}, {"frequency_cm-1": 67, "symmetry": "A", "area_percent_of_strongest": 6, "kinetic_energy_and_motion": "Cs 51%, O 24%, Se 18%"}, {"frequency_cm-1": 69, "symmetry": "A", "area_percent_of_strongest": 2, "kinetic_energy_and_motion": "Cs 36%, O 31%, Se 20%"}, {"frequency_cm-1": 73, "symmetry": "B", "area_percent_of_strongest": 3, "kinetic_energy_and_motion": "O 55%, Se 23%, Cs 20%"}, {"frequency_cm-1": 74, "symmetry": "A", "area_percent_of_strongest": 11, "kinetic_energy_and_motion": "Cs 39%, O 34%, Se 17%"}, {"frequency_cm-1": 79, "symmetry": "A", "area_percent_of_strongest": 21, "kinetic_energy_and_motion": "O 45%, Se 23%, Cs 17%"}, {"frequency_cm-1": 88, "symmetry": "B", "area_percent_of_strongest": 2, "kinetic_energy_and_motion": "O 52%, Cs 25%"}, {"frequency_cm-1": 90, "symmetry": "A", "area_percent_of_strongest": 2, "kinetic_energy_and_motion": "O 49%, Cs 20%, Se 16%"}, {"frequency_cm-1": 92, "symmetry": "B", "area_percent_of_strongest": 2, "kinetic_energy_and_motion": "O 49%, Cs 27%, Se 16%"}, {"frequency_cm-1": 95, "symmetry": "A", "area_percent_of_strongest": 5, "kinetic_energy_and_motion": "O 48%, Se 26%, V 15%"}, {"frequency_cm-1": 100, "symmetry": "A", "area_percent_of_strongest": 5, "kinetic_energy_and_motion": "O 72%"}, {"frequency_cm-1": 106, "symmetry": "B", "area_percent_of_strongest": 2, "kinetic_energy_and_motion": "O 70%, V 21%"}, {"frequency_cm-1": 115, "symmetry": "A", "area_percent_of_strongest": 25, "kinetic_energy_and_motion": "O 59%, V 22%"}, {"frequency_cm-1": 121, "symmetry": "B", "area_percent_of_strongest": 3, "kinetic_energy_and_motion": "O 55%, Se 23%, V 17%"}, {"frequency_cm-1": 125, "symmetry": "A", "area_percent_of_strongest": 2, "kinetic_energy_and_motion": "O 66%, Se 27%"}, {"frequency_cm-1": 132, "symmetry": "B", "area_percent_of_strongest": 8, "kinetic_energy_and_motion": "O 54%, V 23%, Se 21%"}, {"frequency_cm-1": 134, "symmetry": "B", "area_percent_of_strongest": 1, "kinetic_energy_and_motion": "O 65%, Se 17%, V 16%"}, {"frequency_cm-1": 137, "symmetry": "B", "area_percent_of_strongest": 3, "kinetic_energy_and_motion": "O 58%, Se 34%"}, {"frequency_cm-1": 157, "symmetry": "A", "area_percent_of_strongest": 13, "kinetic_energy_and_motion": "O 63%, Se 29%"}, {"frequency_cm-1": 159, "symmetry": "B", "area_percent_of_strongest": 3, "kinetic_energy_and_motion": "O 52%, Se 45%"}, {"frequency_cm-1": 171, "symmetry": "B", "area_percent_of_strongest": 2, "kinetic_energy_and_motion": "O 60%, Se 23%, V 16%"}, {"frequency_cm-1": 174, "symmetry": "A", "area_percent_of_strongest": 2, "kinetic_energy_and_motion": "O 49%, Se 35%, V 15%"}, {"frequency_cm-1": 179, "symmetry": "A", "area_percent_of_strongest": 9, "kinetic_energy_and_motion": "O 52%, Se 28%, V 20%"}, {"frequency_cm-1": 192, "symmetry": "B", "area_percent_of_strongest": 5, "kinetic_energy_and_motion": "O 56%, Se 25%, V 20%"}, {"frequency_cm-1": 203, "symmetry": "A", "area_percent_of_strongest": 8, "kinetic_energy_and_motion": "O 70%, V 20%"}, {"frequency_cm-1": 203, "symmetry": "B", "area_percent_of_strongest": 3, "kinetic_energy_and_motion": "O 63%, Se 26%"}, {"frequency_cm-1": 218, "symmetry": "A", "area_percent_of_strongest": 10, "kinetic_energy_and_motion": "O 61%, Se 29%"}, {"frequency_cm-1": 220, "symmetry": "A", "area_percent_of_strongest": 5, "kinetic_energy_and_motion": "O 61%, V 24%"}, {"frequency_cm-1": 229, "symmetry": "B", "area_percent_of_strongest": 4, "kinetic_energy_and_motion": "O 48%, Se 31%, V 21%"}, {"frequency_cm-1": 230, "symmetry": "A", "area_percent_of_strongest": 12, "kinetic_energy_and_motion": "O 77%, Se 15%"}, {"frequency_cm-1": 235, "symmetry": "A", "area_percent_of_strongest": 6, "kinetic_energy_and_motion": "O 61%, Se 26%"}, {"frequency_cm-1": 245, "symmetry": "B", "area_percent_of_strongest": 11, "kinetic_energy_and_motion": "O 72%"}, {"frequency_cm-1": 249, "symmetry": "B", "area_percent_of_strongest": 7, "kinetic_energy_and_motion": "O 57%, V 24%, Se 19%"}, {"frequency_cm-1": 256, "symmetry": "B", "area_percent_of_strongest": 4, "kinetic_energy_and_motion": "O 83%"}, {"frequency_cm-1": 277, "symmetry": "A", "area_percent_of_strongest": 12, "kinetic_energy_and_motion": "O 77%"}, {"frequency_cm-1": 280, "symmetry": "A", "area_percent_of_strongest": 8, "kinetic_energy_and_motion": "O 74%, V 21%"}, {"frequency_cm-1": 296, "symmetry": "B", "area_percent_of_strongest": 6, "kinetic_energy_and_motion": "O 88%"}, {"frequency_cm-1": 300, "symmetry": "A", "area_percent_of_strongest": 21, "kinetic_energy_and_motion": "O 80%"}, {"frequency_cm-1": 303, "symmetry": "B", "area_percent_of_strongest": 6, "kinetic_energy_and_motion": "O 77%"}, {"frequency_cm-1": 316, "symmetry": "A", "area_percent_of_strongest": 11, "kinetic_energy_and_motion": "O 79%"}, {"frequency_cm-1": 318, "symmetry": "B", "area_percent_of_strongest": 5, "kinetic_energy_and_motion": "O 76%, V 20%"}, {"frequency_cm-1": 318, "symmetry": "A", "area_percent_of_strongest": 5, "kinetic_energy_and_motion": "O 77%, V 18%"}, {"frequency_cm-1": 319, "symmetry": "B", "area_percent_of_strongest": 3, "kinetic_energy_and_motion": "O 88%"}, {"frequency_cm-1": 347, "symmetry": "A", "area_percent_of_strongest": 12, "kinetic_energy_and_motion": "O 64%, V 29%"}, {"frequency_cm-1": 349, "symmetry": "B", "area_percent_of_strongest": 17, "kinetic_energy_and_motion": "O 64%, V 33%"}, {"frequency_cm-1": 370, "symmetry": "B", "area_percent_of_strongest": 5, "kinetic_energy_and_motion": "O 61%, V 38%"}, {"frequency_cm-1": 373, "symmetry": "A", "area_percent_of_strongest": 10, "kinetic_energy_and_motion": "O 76%, V 23%"}, {"frequency_cm-1": 389, "symmetry": "B", "area_percent_of_strongest": 2, "kinetic_energy_and_motion": "O 84%"}, {"frequency_cm-1": 396, "symmetry": "A", "area_percent_of_strongest": 9, "kinetic_energy_and_motion": "O 76%, V 21%"}, {"frequency_cm-1": 398, "symmetry": "B", "area_percent_of_strongest": 3, "kinetic_energy_and_motion": "O 86%"}, {"frequency_cm-1": 406, "symmetry": "A", "area_percent_of_strongest": 14, "kinetic_energy_and_motion": "O 74%, V 23%"}, {"frequency_cm-1": 420, "symmetry": "A", "area_percent_of_strongest": 12, "kinetic_energy_and_motion": "O 83%"}, {"frequency_cm-1": 423, "symmetry": "A", "area_percent_of_strongest": 15, "kinetic_energy_and_motion": "O 85%"}, {"frequency_cm-1": 432, "symmetry": "B", "area_percent_of_strongest": 10, "kinetic_energy_and_motion": "O 79%"}, {"frequency_cm-1": 472, "symmetry": "B", "area_percent_of_strongest": 7, "kinetic_energy_and_motion": "O 76%, V 17%"}, {"frequency_cm-1": 493, "symmetry": "A", "area_percent_of_strongest": 11, "kinetic_energy_and_motion": "O 90%"}, {"frequency_cm-1": 509, "symmetry": "B", "area_percent_of_strongest": "<1", "kinetic_energy_and_motion": "O 83%"}, {"frequency_cm-1": 528, "symmetry": "B", "area_percent_of_strongest": 5, "kinetic_energy_and_motion": "O 80%"}, {"frequency_cm-1": 540, "symmetry": "A", "area_percent_of_strongest": 2, "kinetic_energy_and_motion": "O 80%"}, {"frequency_cm-1": 560, "symmetry": "B", "area_percent_of_strongest": 4, "kinetic_energy_and_motion": "O 83%"}, {"frequency_cm-1": 564, "symmetry": "B", "area_percent_of_strongest": 4, "kinetic_energy_and_motion": "O 83%"}, {"frequency_cm-1": 565, "symmetry": "A", "area_percent_of_strongest": 2, "kinetic_energy_and_motion": "O 77%"}, {"frequency_cm-1": 574, "symmetry": "A", "area_percent_of_strongest": 23, "kinetic_energy_and_motion": "O 80%"}, {"frequency_cm-1": 655, "symmetry": "A", "area_percent_of_strongest": 20, "kinetic_energy_and_motion": "O 80%, Se 19%; stretches Se–O"}, {"frequency_cm-1": 658, "symmetry": "B", "area_percent_of_strongest": 3, "kinetic_energy_and_motion": "O 80%, Se 17%; stretches Se–O"}, {"frequency_cm-1": 672, "symmetry": "B", "area_percent_of_strongest": 4, "kinetic_energy_and_motion": "O 81%, Se 17%; stretches Se–O"}, {"frequency_cm-1": 675, "symmetry": "A", "area_percent_of_strongest": 4, "kinetic_energy_and_motion": "O 84%, Se 16%; stretches Se–O"}, {"frequency_cm-1": 702, "symmetry": "A", "area_percent_of_strongest": 6, "kinetic_energy_and_motion": "O 84%, Se 15%; stretches Se–O"}, {"frequency_cm-1": 733, "symmetry": "B", "area_percent_of_strongest": 14, "kinetic_energy_and_motion": "O 85%; stretches Se–O"}, {"frequency_cm-1": 743, "symmetry": "A", "area_percent_of_strongest": 21, "kinetic_energy_and_motion": "O 86%; stretches Se–O"}, {"frequency_cm-1": 771, "symmetry": "B", "area_percent_of_strongest": 7, "kinetic_energy_and_motion": "O 85%; stretches Se–O"}, {"frequency_cm-1": 816, "symmetry": "A", "area_percent_of_strongest": 5, "kinetic_energy_and_motion": "O 90%; stretches Se–O"}, {"frequency_cm-1": 824, "symmetry": "B", "area_percent_of_strongest": 49, "kinetic_energy_and_motion": "O 91%; stretches Se–O"}, {"frequency_cm-1": 824, "symmetry": "A", "area_percent_of_strongest": 100, "kinetic_energy_and_motion": "O 90%; stretches Se–O"}, {"frequency_cm-1": 830, "symmetry": "B", "area_percent_of_strongest": 35, "kinetic_energy_and_motion": "O 89%; stretches Se–O"}, {"frequency_cm-1": 915, "symmetry": "A", "area_percent_of_strongest": 18, "kinetic_energy_and_motion": "O 74%, V 25%; stretches V–O"}, {"frequency_cm-1": 917, "symmetry": "B", "area_percent_of_strongest": 9, "kinetic_energy_and_motion": "O 74%, V 25%; stretches V–O"}, {"frequency_cm-1": 926, "symmetry": "A", "area_percent_of_strongest": 26, "kinetic_energy_and_motion": "O 74%, V 25%; stretches V–O"}, {"frequency_cm-1": 928, "symmetry": "B", "area_percent_of_strongest": 11, "kinetic_energy_and_motion": "O 74%, V 26%; stretches V–O"}, {"frequency_cm-1": 980, "symmetry": "B", "area_percent_of_strongest": 12, "kinetic_energy_and_motion": "O 76%, V 23%; stretches V–O"}, {"frequency_cm-1": 982, "symmetry": "A", "area_percent_of_strongest": 70, "kinetic_energy_and_motion": "O 76%, V 24%; stretches V–O"}, {"frequency_cm-1": 986, "symmetry": "B", "area_percent_of_strongest": 9, "kinetic_energy_and_motion": "O 75%, V 25%; stretches V–O"}, {"frequency_cm-1": 987, "symmetry": "A", "area_percent_of_strongest": 22, "kinetic_energy_and_motion": "O 76%, V 24%; stretches V–O"}], "optical_modes_by_where_symmetry_allows_them": {"Raman and infrared": "47A + 46B"}, "mean_electronic_permittivity": 3.11}, "structure": {"cell": {"a": 7.916, "b": 7.909, "c": 9.495, "beta": 92.67}, "sites": [["Cs", "2a", 0.0924, 0, 0.1338], ["Cs", "2a", 0.3779, 0.2345, 0.6089], ["V", "2a", 0.0802, 0.5425, 0.2691], ["V", "2a", 0.4291, 0.6758, 0.7643], ["Se", "2a", 0.1191, 0.7435, 0.5533], ["Se", "2a", 0.3823, 0.4643, 0.0715], ["O", "2a", 0.0043, 0.1035, 0.5428], ["O", "2a", 0.0282, 0.3092, 0.334], ["O", "2a", 0.0668, 0.1341, 0.8275], ["O", "2a", 0.1872, 0.4048, 0.1267], ["O", "2a", 0.2233, 0.5982, 0.6616], ["O", "2a", 0.2422, 0.6715, 0.2896], ["O", "2a", 0.3301, 0.5034, 0.9002], ["O", "2a", 0.4189, 0.8626, 0.6876], ["O", "2a", 0.4224, 0.0715, 0.3083], ["O", "2a", 0.4727, 0.2658, 0.0587]], "relaxed_in": "r²SCAN", "starting_structure": "a calculated one from the Materials Project"}, "ground_state": {"method": "r²SCAN", "program": "dft", "energy_above_hull_meV_per_atom": 0, "magnetic_order": "none"}, "notes_on_the_results": {"notes": ["Its lines under 50 cm⁻¹ aren't counted among the strongest, in the shares or in the efficiencies. They lie close to the laser's own line, and their areas go nearly as the inverse square of an unsure frequency. As calculated, and in percent of the strongest line above 50 cm⁻¹, those areas are 10 at 38, 3 at 42, 3 at 44, 3 at 47 and 4 at 49 cm⁻¹.", "The line at 982 cm⁻¹ is 70% as strong as the strongest, so the calculation's error could make them change places.", "A spectrum might not resolve the strongest and the line at 823.9 cm⁻¹. As one line, they would have an efficiency of 195 × 10⁻⁹ per cm and steradian, but only vibrations that symmetry makes equal count as one line here.", "In the vibration at 824 cm⁻¹, with the largest move of an atom taken as 0.1 Å, the first-order changes of length include −0.01 to +0.05 Å for V–O (1.62 to 1.65 Å long, and changing most at 1.65), +0.04 to +0.11 Å for Se–O (1.69 to 1.73 Å long, and changing most at 1.70) and −0.05 to +0.01 Å for Cs–O (3.05 to 3.52 Å long, and changing most at 3.52).", "For the three strongest lines above 50 cm⁻¹, the sites with at least 15% of the kinetic energy are: O2 (23%) and O7 (18%) in the A line at 824 cm⁻¹; O3 (66%) and V1 (22%) in the A line at 982 cm⁻¹; O2 (56%) in the B line at 824 cm⁻¹. An element's sites are numbered in the structure's order.", "Polar modes are given at their transverse frequencies, with only the Raman area that is scattered within about 15 cm⁻¹ of those. Their longitudinal and oblique waves scatter at other frequencies, up to 995 cm⁻¹, and are left out of the lines, the total and the shares."]}, "run_times": {"this_property": ["r²SCAN DFPT Γ-point phonons, permittivity and Born charges with their ground state (32 atoms, 3×3×3 k-mesh, further k-points of its own for the field's response): 2.5 min on 16 vCPUs (AMD EPYC).", "r²SCAN DFPT Raman tensors and χ⁽²⁾ with their ground state (32 atoms, 2×2×2 k-mesh, 18-point k-mesh for the density and further k-points of its own for the field's response): 4.0 min on 16 vCPUs (Intel Xeon).", "Together these used 1.7 vCPU-hours."]}}